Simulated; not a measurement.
{"formula": "Li2Tl2PuSe4", "space_group": "C2/m", "property": "a calculation that gave no result", "of": {"calculation": "a calculation of field gradients", "settings": {"element": "Li", "spin_orbit": false}}, "method": {"name": "a calculation of field gradients, for the crystal as relaxed in r²SCAN+rVV10", "program": "dft"}, "notes": ["The remaining notes are on the crystal's structure and ground state.", "A partly filled 5f shell has several states in r²SCAN, and a calculation can end in one that is up to 0.1 eV per atom above the lowest, with another gap and another ranking of the magnetic orders.", "r²SCAN puts the filled 5f levels of plutonium too high and the empty ones too low, so the real gap may be much wider than r²SCAN's.", "r²SCAN+rVV10 can choose the wrong magnetic order, or give one to a crystal that really has none."], "caution": "The crystal's structure or ground state is in some doubt; see the notes after the results.", "structure": {"cell": {"a": 15.254, "b": 4.227, "c": 7.594, "beta": 111.04}, "sites": [["Li", "4i", 0.3175, 0, 0.0119], ["Tl", "4i", 0.1382, 0, 0.56], ["Pu", "2a", 0, 0, 0], ["Se", "4i", 0.1981, 0, 0.182], ["Se", "4i", 0.4856, 0, 0.2379]], "relaxed_in": "r²SCAN+rVV10", "starting_structure": "a calculated one from the Alexandria database"}, "ground_state": {"method": "r²SCAN+rVV10", "program": "dft", "energy_above_hull_meV_per_atom": 28, "magnetic_order": "antiferromagnetic"}, "notes_on_the_results": {"notes": ["The electrons settled in another state when they were calculated again.", "The remaining notes are on the crystal's structure and ground state.", "The ground state's moments on plutonium are the spins alone, without the orbital moments that spin–orbit coupling brings. The real moments on plutonium, and their order, may be quite different, or they may vanish.", "In its magnetic order, a distortion strains the crystal by up to 0.3%, which is averaged out in the structure that is given."]}, "run_times": {"this_calculation": ["r²SCAN+rVV10 single point with electric field gradients, 2 runs (18 atoms, 100 k-points, spin-polarised): 4.7 to 10 min each on 16 vCPUs."]}}